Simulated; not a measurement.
{"formula": "MnThSe3", "space_group": "Cmcm", "property": "band gap and magnetic moments under pressure", "method": {"name": "r²SCAN, from cells of slightly less and more volume with the shape and atoms relaxed, at 0 K", "program": "dft", "known_error": "In our tests of r²SCAN on nine mostly stiff crystals without moments, the gap's dE/d ln V was on average 1.0 eV from the measured one and its dE/dP 7 meV per GPa, though a soft crystal's error per GPa can be many times that, and those tests say nothing of a magnet's slopes."}, "notes": ["The slopes leave out spin–orbit coupling, which can change them.", "The remaining notes are on the crystal's structure and ground state.", "A non-collinear magnetic order, of which none was calculated, may be lower.", "r²SCAN can choose the wrong magnetic order, or give one to a crystal that really has none."], "caution": "The crystal's structure or ground state is in some doubt; see the notes after the results.", "values": {"gap_slope_with_pressure_meV_per_GPa": -32.3, "gap_slope_with_log_volume_eV": 2.21, "least_direct_gap_slope_with_log_volume_eV": 3.17, "log_moment_slope_with_log_volume": 0.22, "hydrostatic_bulk_modulus_GPa": 68.5}, "structure": {"cell": {"a": 4.053, "b": 12.796, "c": 9.351}, "sites": [["Mn", "4a", 0, 0, 0], ["Th", "4c", 0, 0.2506, 0.25], ["Se", "4c", 0, 0.9172, 0.25], ["Se", "8f", 0, 0.3564, 0.559]], "relaxed_in": "r²SCAN", "starting_structure": "a measured one from the Crystallography Open Database"}, "ground_state": {"method": "r²SCAN", "program": "dft", "energy_above_hull_meV_per_atom": 7, "band_gap_eV": 1.0, "band_gap_with_spin_orbit_eV": 0.93, "magnetic_order": "antiferromagnetic"}, "notes_on_the_results": {"notes": ["With 2% less and more volume (steps of 0.02 in ln V), and the shape and atoms relaxed, in the same magnetic order, the pressure changes by +1.42 and −1.32 GPa, which is a bulk modulus of 68.5 GPa. Each 1% of volume changes a by 0.26%, b by 0.57% and c by 0.17%.", "The r²SCAN gap changes by −45 meV when squeezed and by +44 meV when stretched, so dE/d ln V is 2.21 eV and dE/dP is −32.3 meV per GPa.", "The least direct gap changes by −65 meV when squeezed and by +62 meV when stretched, so its dE/d ln V is 3.17 eV and its dE/dP is −46.3 meV per GPa.", "The integral of the spin density's size, which is 0.96 μB per atom, changes by −0.45% when squeezed and by +0.43% when stretched, so d ln m/d ln V is 0.22.", "The remaining notes are on the crystal's structure and ground state.", "Without a U, the gap in r²SCAN of a compound with moments on an open d shell can be several times too narrow."]}, "run_times": {"this_property": ["r²SCAN relaxation in a fixed cell, 7 runs (20 atoms, 80 k-points, spin-polarised): from 64 s (3 steps) to 3.8 min (4 steps) on 16 vCPUs, summing to 15 min.", "r²SCAN single point with band energies, 3 runs (20 atoms, 80 k-points, bands at 29 k-points, spin-polarised): 62 to 70 s each on 16 vCPUs (Intel Xeon), summing to 3.3 min.", "Together these used 4.8 vCPU-hours."]}}